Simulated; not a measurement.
{"material": "amorphous Si₈₂Al₁₀Ba₈ oxynitride with 69% N", "family": "silicate glasses and oxynitrides", "design": {"base": "Si", "second": "Ba", "second_percent": 8, "third": "Al", "third_percent": 10, "fourth": null, "fourth_percent": 0, "nitrogen": 69}, "nominal_atomic_percent": {"Al": 4.18, "Ba": 3.35, "N": 40.13, "O": 18.03, "Si": 34.3}, "method": "One cell of this glass, which learned potentials quenched from the melt and DFT then relaxed. One cell's values scatter about the glass's. Springs kept the hot anions from pairing. So fast a quench leaves more disorder than a real glass has, and the composition may really crystallise or unmix. VASP then calculated the cells in r²SCAN+rVV10 at one k-point, without spin. A cell counts as relaxed if no force is over 0.15 eV/Å. A learned potential proposes how the ions follow a strain or a field, and directions in which it slides are pinned. That can leave one cell's modulus a fifth too high. The moduli are Voigt's averages, an upper bound. Neighbours are counted within 1.32 times the cation's usual distance to its three nearest anions, and their means are over the cations. The mean bond length averages each kind of bond's median. The formation energy is from the elements' crystals and molecules, whose runs had their own cutoff and k-meshes, with no correction. The electrons' responses are plain r²SCAN's. The spectrum is of independent electrons on a finer mesh, with the empty bands raised by HSE06's shift. Tauc's line is fitted where α is 30,000 to 200,000 per cm, and no gap is given where it ends well below the cells' lowest transitions. The index is at 633 nm, from ε∞ in a finite field, with that spectrum's dispersion.", "check_against_measurements": {"summary": "Against measurements on dense films and bulk glasses of oxides and oxynitrides, this method's mean error, and its root-mean-square error in a change, were: density 1% low and 5% (45 cases); Young's modulus 18% low and 21% (29 cases); index 1% high and 3% (34 cases); dielectric constant κ 3% low and 37% (76 cases); Tauc gap 13% low and 23% (31 cases, and 1 with no value). Over amorphous materials of all sorts, they were 1% high and 2% for 50 bond lengths, and 1% high and 13% for 53 coordination numbers. No formation energy or thermal conductivity was compared.", "properties": {"density": {"bar": "met", "least_change_taken_as_resolved": "12%"}, "Young's modulus": {"bar": "missed, with an error in a change of 21% (23% among films), against a bar of 11% and 64% for predicting no change", "least_change_taken_as_resolved": "26%"}, "refractive index": {"bar": "missed, with an error in a change of 4.1% among films, against a bar of 3.5% and 19% for predicting no change", "least_change_taken_as_resolved": "7%"}, "dielectric constant κ": {"bar": "missed, with an error in a change of 37% (45% among films), against a bar of 15% and 90% for predicting no change", "least_change_taken_as_resolved": "45%"}, "Tauc gap": {"bar": "missed, with an error in a change of 23%, against a bar of 9% and 39% for predicting no change", "least_change_taken_as_resolved": "26%"}, "mean bond length": {"bar": "missed, with an error in a change of 2.7% among films, against a bar of 2% and 22% for predicting no change", "least_change_taken_as_resolved": "4%"}, "mean coordination number": {"bar": "missed, with an error in a change of 13% (15% among films), against a bar of 10% and 69% for predicting no change", "least_change_taken_as_resolved": "17%"}}}, "atoms_in_the_cell": {"Al": 5, "Ba": 3, "N": 41, "O": 19, "Si": 35}, "density_g_per_cm3": 3.248, "youngs_modulus_gpa": 189.894, "mean_coordination": 4.349, "mean_bond_length_angstrom": 1.905, "formation_energy_ev_per_atom": -1.702, "bulk_modulus_gpa": 129.417, "shear_modulus_gpa": 75.628, "failures": [], "structure_from_the_learned_potential": {"cubic_cell_side_angstrom": 10.733, "positions_angstrom": {"Al": [[6.17, 7.471, 0.549], [8.942, 7.75, 1.327], [3.413, 7.011, 2.611], [2.723, 1.433, 2.324], [3.151, 0.749, 8.724]], "Ba": [[1.863, 6.46, 5.972], [3.79, 5.96, 9.188], [8.588, 3.565, 6.187]], "N": [[1.12, 9.22, 10.303], [10.712, 7.838, 1.657], [3.494, 10.514, 2.666], [1.848, 10.381, 7.8], [0.005, 3.54, 10.257], [8.003, 7.348, 7.802], [8.505, 2.346, 8.621], [8.573, 8.818, 5.647], [5.963, 9.726, 3.569], [2.838, 5.211, 2.927], [6.095, 8.672, 9.812], [2.388, 6.725, 0.913], [2.428, 2.378, 9.002], [5.948, 2.921, 6.772], [8.456, 0.23, 3.581], [10.485, 8.26, 7.89], [6.135, 0.688, 8.715], [6.444, 4.514, 2.399], [6.494, 1.61, 2.717], [8.326, 10.016, 8.408], [10.576, 9.393, 4.03], [8.432, 4.253, 0.262], [1.705, 1.362, 0.726], [1.57, 4.785, 8.129], [0.273, 6.57, 9.911], [6.278, 0.345, 5.638], [2.215, 8.186, 3.463], [3.847, 9.392, 5.399], [0.248, 4.77, 1.985], [0.97, 2.226, 6.695], [3.994, 0.844, 7.111], [5.942, 8.088, 6.099], [2.273, 2.517, 3.815], [8.599, 7.762, 10.215], [0.298, 4.211, 4.904], [10.203, 0.039, 6.556], [7.136, 6.224, 4.917], [1.896, 10.682, 5.051], [9.467, 5.11, 8.514], [10.624, 1.435, 4.127], [7.505, 6.577, 1.724]], "O": [[4.886, 5.556, 6.357], [8.378, 8.44, 2.847], [0.095, 0.744, 9.327], [5.964, 5.788, 10.63], [8.862, 4.941, 3.471], [9.457, 2.467, 1.937], [3.85, 10.388, 9.845], [6.015, 2.6, 0.578], [4.599, 6.872, 3.968], [7.882, 0.731, 0.035], [3.246, 3.666, 6.572], [2.464, 7.815, 8.198], [4.813, 8.18, 1.606], [4.087, 2.844, 2.231], [4.689, 3.819, 4.471], [10.292, 0.086, 1.421], [0.048, 6.692, 4.044], [5.661, 10.597, 0.871], [2.383, 4.037, 0.419]], "Si": [[9.749, 1.051, 2.698], [9.003, 3.696, 9.431], [9.362, 9.394, 7.138], [2.824, 9.665, 4.024], [1.89, 5.178, 1.512], [2.038, 3.274, 7.59], [0.902, 2.652, 4.84], [4.934, 9.738, 2.21], [0.347, 5.058, 9.183], [7.857, 0.853, 9.057], [10.496, 5.121, 3.63], [5.631, 1.28, 7.033], [1.638, 2.74, 10.451], [5.474, 6.65, 5.26], [8.882, 9.339, 4.028], [0.513, 0.823, 7.68], [1.011, 7.625, 0.341], [0.543, 8.064, 3.216], [2.956, 10.499, 6.371], [5.416, 10.216, 9.758], [7.094, 5.109, 0.873], [4.789, 3.882, 6.119], [7.431, 5.712, 3.282], [6.817, 0.469, 3.952], [0.235, 10.726, 4.994], [6.707, 1.187, 1.029], [7.626, 8.533, 9.043], [7.576, 7.557, 6.154], [1.299, 8.843, 8.565], [0.614, 0.088, 0.116], [5.519, 9.513, 5.259], [5.725, 3.028, 2.174], [9.523, 6.987, 8.893], [9.897, 3.796, 1.092], [3.37, 3.744, 3.51]]}}, "structure_relaxed_by_dft": {"cubic_cell_side_angstrom": 10.718, "positions_angstrom": {"Al": [[6.164, 7.458, 0.553], [8.931, 7.738, 1.316], [3.408, 7.003, 2.608], [2.715, 1.424, 2.321], [3.142, 0.746, 8.718]], "Ba": [[1.888, 6.461, 5.95], [3.788, 5.953, 9.181], [8.585, 3.5, 6.141]], "N": [[1.115, 9.211, 10.281], [10.698, 7.819, 1.654], [3.482, 10.491, 2.658], [1.837, 10.372, 7.788], [0.014, 3.534, 10.239], [7.999, 7.339, 7.796], [8.501, 2.334, 8.591], [8.559, 8.789, 5.631], [5.949, 9.731, 3.57], [2.834, 5.203, 2.936], [6.079, 8.661, 9.805], [2.396, 6.727, 0.92], [2.439, 2.386, 8.992], [5.94, 2.918, 6.77], [8.44, 0.235, 3.577], [10.478, 8.246, 7.866], [6.123, 0.694, 8.72], [6.42, 4.51, 2.4], [6.49, 1.623, 2.71], [8.305, 9.995, 8.393], [10.55, 9.385, 4.016], [8.419, 4.24, 0.254], [1.704, 1.36, 0.725], [1.574, 4.785, 8.105], [0.294, 6.568, 9.888], [6.285, 0.35, 5.648], [2.206, 8.169, 3.468], [3.848, 9.387, 5.393], [0.249, 4.766, 1.983], [0.958, 2.225, 6.691], [3.99, 0.837, 7.109], [5.935, 8.074, 6.101], [2.276, 2.498, 3.822], [8.596, 7.748, 10.2], [0.316, 4.216, 4.907], [10.174, 0.043, 6.547], [7.119, 6.205, 4.911], [1.881, 10.651, 5.051], [9.463, 5.107, 8.497], [10.596, 1.448, 4.132], [7.509, 6.552, 1.721]], "O": [[4.863, 5.546, 6.346], [8.346, 8.449, 2.815], [0.086, 0.748, 9.319], [5.953, 5.777, 10.61], [8.847, 4.904, 3.477], [9.44, 2.464, 1.931], [3.832, 10.37, 9.845], [5.998, 2.609, 0.563], [4.587, 6.879, 3.966], [7.882, 0.735, 0.037], [3.229, 3.647, 6.534], [2.481, 7.818, 8.17], [4.82, 8.165, 1.61], [4.066, 2.836, 2.217], [4.697, 3.802, 4.455], [10.282, 0.086, 1.424], [0.026, 6.685, 4.042], [5.66, 10.589, 0.874], [2.381, 4.05, 0.415]], "Si": [[9.736, 1.05, 2.699], [8.993, 3.689, 9.405], [9.341, 9.374, 7.123], [2.817, 9.645, 4.021], [1.893, 5.183, 1.517], [2.032, 3.271, 7.579], [0.908, 2.65, 4.842], [4.926, 9.727, 2.207], [0.358, 5.052, 9.17], [7.85, 0.845, 9.042], [10.481, 5.11, 3.626], [5.625, 1.275, 7.039], [1.647, 2.741, 10.439], [5.46, 6.646, 5.256], [8.857, 9.325, 4.013], [0.497, 0.825, 7.668], [1.019, 7.62, 0.342], [0.535, 8.052, 3.215], [2.952, 10.484, 6.364], [5.401, 10.206, 9.749], [7.08, 5.091, 0.869], [4.779, 3.869, 6.105], [7.422, 5.692, 3.279], [6.805, 0.481, 3.956], [0.22, 10.715, 4.987], [6.705, 1.201, 1.023], [7.61, 8.518, 9.041], [7.566, 7.532, 6.15], [1.298, 8.83, 8.546], [0.615, 0.091, 0.116], [5.52, 9.505, 5.265], [5.703, 3.027, 2.168], [9.52, 6.977, 8.871], [9.885, 3.789, 1.088], [3.36, 3.731, 3.51]]}}, "run_times": ["melt and quench on the learned potential PET-MAD-S 1.6 (with VASP's single points, to correct its pressure), 6 runs (98 to 103 atoms): 3,050 to 6,677 s each on 4 vCPUs (AMD EPYC, Intel Xeon).", "r²SCAN+rVV10 relaxation in VASP, 6 runs (98 to 103 atoms): 226 to 861 s each on 16 vCPUs (AMD EPYC, Intel Xeon).", "r²SCAN response to a field in VASP, 4 runs (98 to 101 atoms): 747 to 1,292 s each on 16 vCPUs (AMD EPYC, Intel Xeon).", "r²SCAN+rVV10 force constants in VASP, 4 runs (98 to 101 atoms): 564 to 729 s each on 16 vCPUs (AMD EPYC).", "r²SCAN+rVV10 elastic constants in VASP, 6 runs (98 to 103 atoms): 491 to 1,199 s each on 16 vCPUs (AMD EPYC, Intel Xeon).", "HSE06 levels in VASP, 4 runs (98 to 101 atoms): 118 to 219 s each on 16 vCPUs (AMD EPYC).", "r²SCAN optical spectrum in VASP, 4 runs (98 to 101 atoms): 567 to 620 s each on 16 vCPUs (AMD EPYC)."]}